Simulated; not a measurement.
{"formula": "ErPdAs", "space_group": "Pnma", "property": "dilute substitutional solute", "of": {"solute": "Mn"}, "method": {"name": "r²SCAN supercell, relaxed in a fixed cell and corrected for its strain", "program": "our DFT code", "known_error": "In pure non-magnetic metals, plain r²SCAN missed 22 measured heats of solution by 0.13 eV on average and up to 0.5, 32 changes of volume by 0.6 Å³ and up to 3.8, with transition metals' the worst, and 18 bindings with a vacancy by 0.07 eV and up to 0.2, and all three heats at saturation were 0.3 to 0.7 eV too high; no compound was checked."}, "notes": ["One atom of Mn took the place of one of Er or Pd or As in a supercell of 48 atoms that repeats every 10.5 Å, and the atoms were relaxed in the fixed cell. Each of three unlike sites was calculated.", "No site between the atoms was calculated. Each cell was relaxed again after the Mn had been pushed 0.3 Å off its place, so that no symmetry could hold it. That gained no more than 0.02 eV. A lower form may still have been missed. Zero-point motion and the entropy of vibrations are left out. The 4f electrons of Er are held in the core, so their moments are left out, and their number can't change.", "The remaining notes are on the crystal's structure and ground state.", "Er is calculated as trivalent, with its 4f electrons held in the core, so their moment and levels are left out. Its PAW file is pslibrary's, regenerated with an added f projector that was set by agreement with VASP."], "caution": "Some of these results are doubtful; see the notes after them.", "structure": {"cell": {"a": 6.998, "b": 4.072, "c": 7.88}, "sites": [["Er", "4c", 0.0338, 0.25, 0.1926], ["Pd", "4c", 0.1408, 0.25, 0.5632], ["As", "4c", 0.2441, 0.25, 0.8794]], "relaxed_in": "r²SCAN", "starting_structure": "a calculated one from the Materials Project"}, "values": {"replaces": "Er", "heat_of_solution_from_its_element_eV": -0.24, "chemical_potential_of_the_replaced_atom_for_that_heat_from_its_element_eV": -3.15, "heat_of_solution_at_saturation_eV": 0.63, "change_of_volume_Å3_per_solute_atom": -5.6, "solute_moment_μB": 4.3}, "ground_state": {"method": "r²SCAN", "program": "our DFT code", "energy_above_hull_meV_per_atom": 3, "magnetic_order_without_4f_moments": "none"}, "notes_on_the_results": {"notes": ["Its heat of solution on Er is −0.24 eV, counted from antiferromagnetic δ-Mn (space group Im-3m, lower in r²SCAN than its usual form), so dissolving it gives off heat. That is for the growth of the host that favours the solute most, with a chemical potential, counted from the element at 0 K, of −3.15 eV for Er, in equilibrium with solid ErAs from the Materials Project, solid ErPd₅As from Alexandria and solid Er₃Pd₇As₄ (structure by analogy). The heat would be 1.10 eV on Pd and 2.30 eV on As, in the growth that favours each. So those differences needn't be site preferences. The Mn prefers the site of Er to that of Pd by 1.35 eV where the host is grown poorest in Er or Pd, and the site of Er to that of Pd by 0.95 eV where it is poorest in As. At saturation the heat on Er is 0.63 eV, with chemical potentials, counted from the elements at 0 K, of −0.73 eV for Mn and −3.01 eV for Er, in equilibrium with solid ErPd₅As from Alexandria and solid MnPd₅As from OQMD. That heat depends on how stable solid ErPd₅As and solid MnPd₅As really are, for which only a predicted structure was used. The higher the heat at saturation, the less dissolves.", "With the Mn on Er, relaxing moves the nearest atoms: 5 As by 0.04 Å inwards on average; 6 Pd by under 0.01 Å on average. The Mn ends 0.03 Å off the site, and as nearest neighbours has 5 As at 2.79 to 2.93 Å and 6 Pd at 2.96 to 3.47 Å. By the cell's stress and the host's bulk modulus, each atom of Mn would shrink the crystal by 5.6 Å³, or 30% of a mean atom's volume. The Mn has a moment of 4.33 μB. A real solute's may fluctuate or be screened, which this calculation can't show, and its size and heat depend on it. The cell has a net moment of 4.73 μB, along the solute's.", "On Pd the Mn would change the volume by +0.0 Å³, has a moment of 3.55 μB, and has 4 As at 2.55 to 2.69 Å, 2 Pd at 2.88 Å and 3 Er at 3.02 to 3.11 Å. On As it would change the volume by +3.6 Å³, has a moment of 3.85 μB, and has 4 Pd at 2.53 to 2.61 Å and 5 Er at 2.94 to 2.97 Å.", "Only the neutral solute was calculated. The host's bands only touch or overlap slightly, so the real crystal may have a gap, and a charged solute may then cost less.", "The remaining notes are on the crystal's structure and ground state.", "Learned potentials relaxed some other structures of this formula and put them higher, and DFT didn't calculate them, so one may still be lower.", "The ground state's bands, in r²SCAN, touch or overlap only slightly, and that functional can close a real gap."]}, "run_times": {"this_property": ["Choice of a supercell: 3 s on 16 vCPUs (AMD EPYC).", "Our DFT code, r²SCAN single point, 9 runs: from 11 s (12 atoms, 768 k-points) to 17 min (48 atoms, 192 k-points, spin-polarised) on 16 vCPUs, summing to 35 min.", "Our DFT code, r²SCAN relaxation in a fixed cell, 12 runs (48 atoms, 16 k-points): from 33 s (5 steps) to 3.1 min (spin-polarised, 6 steps) on 16 vCPUs, summing to 17 min.", "Together these used 14 vCPU-hours.", "Its runs, timed or not, include those on the perfect crystal, but not any shared ones behind its elements' energies and its competing phases."]}}